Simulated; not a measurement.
{"formula": "Cs2RbEuF6", "space_group": "P2_1/c", "property": "effective masses", "method": {"name": "r²SCAN without spin–orbit coupling or phonons, as the bare bands' conductivity masses, averaged over each edge's carriers at 300 K", "program": "The DFT code and BoltzTraP2 26.3.1"}, "notes": ["A carrier's mass is the harmonic mean over directions.", "The distance to the next band is the least at one k-point, among the states within 0.1 eV of the edge.", "A density-of-states mass is that of one band with both spins which would hold as many carriers.", "Spin–orbit coupling on its heavy atoms can change the masses markedly.", "The moments are held in their order, which a real crystal may have lost at 300 K. Another order, even of nearly the same energy, can halve or double a heavy mass.", "Values are capped at 50 mₑ. A heavier mass is only rough, and the interpolation's noise can make it far too light.", "Coordinates of k are in the reciprocal axes of the conventional cell.", "The remaining notes are on the crystal's structure and ground state.", "r²SCAN puts Eu's filled 4f levels too high, which narrows the gap of a compound of divalent Eu or closes it, and its volume can be 5% too small. It also binds trivalent Eu too weakly, by about 0.6 eV for each Eu atom beyond its usual error, in our test against measurement.", "Beside the open 4f shell of trivalent Ce, Eu or Yb, the gap in r²SCAN usually opens at the 4f levels, and was 4 to 8 times too narrow in our tests on five oxides.", "r²SCAN can choose the wrong magnetic order, or give one to a crystal that really has none."], "caution": "Some of these results are doubtful; see the notes after them.", "values": {"electron_mass_mₑ": "over 50", "electron_masses_by_direction_mₑ": {"at 7° from the normal to the ab plane": "over 50", "across that direction": "over 50"}, "electron_density_of_states_mass_mₑ": 24, "effective_density_of_conduction_states_at_300_K_per_cm3": 3e+21, "conduction_bottom_at": "zone-boundary point k = (0, 0.5, 0.5)", "distance_to_the_next_conduction_band_of_its_spin_eV": 0.0, "distance_to_the_conduction_bottom_of_the_other_spin_eV": 3.73, "hole_mass_mₑ": "over 50", "hole_masses_by_direction_mₑ": {"normal to the ab plane": "over 50", "along a": "over 50", "along b": "over 50"}, "hole_density_of_states_mass_mₑ": 32, "effective_density_of_valence_states_at_300_K_per_cm3": 4.5e+21, "valence_top_at": "Γ", "distance_to_the_next_valence_band_of_its_spin_eV": 0.0, "distance_to_the_valence_top_of_the_other_spin_eV": 1.98}, "structure": {"cell": {"a": 6.872, "b": 6.91, "c": 11.859, "beta": 125.57}, "sites": [["Cs", "4e", 0.259, 0.0319, 0.7492], ["Rb", "2a", 0, 0, 0], ["Eu", "2d", 0.5, 0, 0.5], ["F", "4e", 0.1963, 0.0345, 0.2773], ["F", "4e", 0.2864, 0.6927, 0.0406], ["F", "4e", 0.3557, 0.2474, 0.0475]], "relaxed_in": "r²SCAN", "starting_structure": "a guess, made by putting other elements into another crystal's structure, and relaxing or resizing it with learned potentials"}, "ground_state": {"method": "r²SCAN", "program": "dft", "energy_above_hull_meV_per_atom": 0, "magnetic_order": "ferromagnetic", "kind_of_order_is_decided_in_this_method": false}, "notes_on_the_results": {"notes": ["Electrons, whose edge lies at the zone-boundary point k = (0, 0.5, 0.5): 460 mₑ at 7° from the normal to the ab plane and 450 across that direction, with a harmonic mean of 450. Their density-of-states mass, that of one band with both spins which would hold as many carriers as all their valleys do, is 24.1 mₑ. Two bands of one spin meet at the edge, to within 5 meV. The other spin's edge lies about 3.73 eV higher.", "Holes, whose edge lies at Γ: 250 mₑ normal to the ab plane, 360 along a and 370 along b, with a harmonic mean of 310. Their density-of-states mass, that of one band with both spins which would hold as many carriers as all their valleys do, is 32.0 mₑ. Two bands of one spin meet at the edge, to within 5 meV. The other spin's edge lies about 1.98 eV lower.", "The gap of these bands, 0.99 eV, is well under HSE06's, 5.28, so their edges may be other states than the real ones, or have other shapes.", "A check of the slopes at some points suggests that the interpolation makes the holes about 10% too heavy.", "The remaining notes are on the crystal's structure and ground state.", "Learned potentials relaxed some other structures of this formula and put them higher, and DFT didn't calculate them, so one may still be lower.", "Its Eu has a moment of about 6 μB, which marks it as trivalent, or nearly so. The real trivalent ion has no moment in its ground state, since its orbital moment, which is left out here, cancels its spin. r²SCAN also puts its one empty majority-spin 4f level at or just above the Fermi level, which closes any real gap or makes it far too narrow.", "The magnetic order is undecided, since the lowest states are too close to rank with confidence."], "on_the_method": {"known_error": "We have no test on magnets or on bands as narrow as its electrons' and holes', whose masses depend strongly on the functional, and whose real carriers often hop as small polarons."}}, "run_times": {"this_property": ["r²SCAN single point with band energies, 4 runs (20 atoms, 100 k-points, spin-polarised): from 43 s (bands at 40 k-points) to 2.3 min (bands at 320 k-points) on 16 vCPUs (Intel Xeon), summing to 5.9 min.", "BoltzTraP2, band interpolation and Boltzmann transport (20 atoms, 8 bands, 39 irreducible k-points): 3 s on 4 vCPUs (AMD EPYC).", "Together these used 94 vCPU-minutes."]}}